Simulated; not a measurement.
{"formula": "Cr2GeC", "space_group": "P6_3/mmc", "property": "the elastic constants, and the bulk, shear and Young's moduli", "method": {"name": "small strains, starting from the crystal as relaxed in PBE", "program": "our DFT code", "run_in": "PBE", "as_run": ["Our DFT code strained the relaxed crystal, in PBE."], "in_general": "The cell is strained slightly along each independent direction, its atoms are relaxed, and the elastic constants are read from the stresses, in the ground state's own method and magnetic order. The moduli are Hill's means for a dense polycrystal at 0 K. They say how a perfect crystal gives at first, and nothing of when it yields or breaks. Our DFT code, VASP or ABINIT gives the forces and stresses, and our own scripts fit the constants to them. Outside our DFT code they also relax the atoms, and they correct VASP's stress for its cutoff."}, "notes": ["Our DFT code strained the relaxed crystal, in PBE."], "structure": {"cell": {"a": 2.947, "c": 12.004}, "sites": [["Cr", "4f", "1/3", "2/3", 0.5856], ["Ge", "2c", "1/3", "2/3", 0.25], ["C", "2a", 0, 0, 0]], "relaxed_in": "PBE", "starting_structure": "a calculated one from the Materials Project"}, "values": {"bulk_modulus_in_GPa": 183, "shear_modulus_in_GPa": 88, "Young's_modulus_in_GPa": 227}, "notes_on_the_results": {"notes": ["Elastic constants in GPa (atoms relaxed under strains of about 2%, x along a and y in the plane of a and b, averaged over magnetic domains): C₁₁ = 284, C₁₂ = 129, C₁₃ = 125, C₃₃ = 330, C₄₄ = 95.0.", "A polycrystal, by Hill's mean: bulk modulus 183 GPa, shear modulus 87.6 GPa, Young's modulus 227 GPa, Poisson's ratio 0.29."]}, "run_times": {"this_calculation": ["Our DFT code, PBE relaxation in a fixed cell for the elastic constants, 7 runs (16 atoms, 1,260 k-points, spin-polarised): from 85 s to 3.4 min (both of those: 3 steps) on 16 vCPUs, summing to 18 min."]}}